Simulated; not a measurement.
{"formula": "CuTaO3F", "space_group": "P-1", "property": "refractive index and optical absorption", "method": {"name": "r²SCAN by independent particles, moved to HSE06's gap, without excitons, local fields, phonons or spin–orbit coupling", "program": "dft", "known_error": "We have no test on magnets, and in our tests on 54 other crystals with direct gaps over 1.2 eV, it missed the refractive index measured below the gap by 3% on average."}, "notes": ["The onsets share the error of HSE06's gap. In our tests on nine magnetic oxides of copper, HSE06's gap was always wider than the measured one, by 1.4 eV on average.", "The remaining notes are on the crystal's structure and ground state.", "r²SCAN can choose the wrong magnetic order, or give one to a crystal that really has none."], "caution": "Some of these results are doubtful; see the notes after them.", "values": {"refractive_index_at_long_wavelengths": 1.9, "electronic_permittivity": 3.62, "refractive_index_at_589_nm": 1.94, "refractive_index_at_589_nm_by_polarisation": {"at 42° from a": 1.81, "at 48° from a": 1.94, "at 6° from c": 2.06}, "birefringence_at_long_wavelengths": 0.224, "birefringence_at_589_nm": 0.243, "abbe_number": 35, "onset_of_direct_absorption_at_1_per_μm_eV": 4.32, "onset_above_band_gap_eV": 0.1, "onset_of_direct_absorption_at_10_per_μm_eV": 4.34, "direct_absorption_at_589_nm_per_μm": 0, "efficiency_of_an_ideal_solar_cell_0.5_μm_thick_by_direct_absorption_percent": 0.0}, "structure": {"cell": {"a": 3.791, "b": 6.617, "c": 6.583, "alpha": 66.67, "beta": 86.54, "gamma": 81.37}, "sites": [["Cu", "2i", 0.2142, 0.3578, 0.1912], ["Ta", "2i", 0.2364, 0.1621, 0.781], ["O", "2i", 0.1773, 0.3944, 0.8886], ["O", "2i", 0.225, 0.3096, 0.4882], ["O", "2i", 0.2513, 0.9169, 0.144], ["F", "2i", 0.3335, 0.8535, 0.7586]], "relaxed_in": "r²SCAN", "starting_structure": "a calculated one from the Open Quantum Materials Database"}, "ground_state": {"method": "r²SCAN", "program": "dft", "energy_above_hull_meV_per_atom": 51, "magnetic_order": "antiferromagnetic"}, "notes_on_the_results": {"notes": ["Every transition is moved up by 2.39 eV, which makes the least direct gap 4.32 eV, as in HSE06. The band gap in HSE06 is 4.21 eV, and without phonons nothing is absorbed between the two.", "The transition across r²SCAN's least direct gap is weak: its Kane energy 2|p|²/m is 0.02 eV, as a mean over polarisations. No transition at that point up to 3.0 eV higher has a mean Kane energy of 1 eV. But absorption is strong just above that gap, so the transition across the least direct gap doesn't describe the edge.", "Some polarisation reaches 1 per μm at 4.32 eV, and at 4.40 eV all of them do, a spread of 0.08 eV. The first polarisation lies at 40° from b and the last at 36° from a, 84° apart.", "Up to 11 eV, the mean ε₂, smoothed, has peaks of 1.1 at 4.6 eV, 0.76 at 5.3 eV, 1.6 at 6.2 eV and 4.9 at 8.7 eV.", "The shift exceeds the gap that it corrects, so the strength of the absorption near the edge is uncertain. Where that absorption is strong, the index is uncertain too, even at long wavelengths. In a magnet one shift for all transitions is crude, and those within an ion's own shell, which colour many such crystals, are missing.", "The remaining notes are on the crystal's structure and ground state.", "Without a U, the gap in r²SCAN of a compound with moments on an open d shell can be several times too narrow."]}, "run_times": {"this_property": ["HSE06 single point with band energies (24 atoms, 30 k-points, bands at 11 k-points, spin-polarised): 1.7 min on 16 vCPUs (AMD EPYC).", "r²SCAN single point with independent-particle optics, 2 runs (24 atoms, 150 k-points, spin-polarised): 53 s (1 k-point for the optics, 54 empty bands) and 47 min (87 empty bands) on 16 vCPUs (AMD EPYC).", "Together these used 13 vCPU-hours."]}}